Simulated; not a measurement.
{"property": "adsorption energy", "adsorbate": "SiMeCl3", "adsorbate_name": "trichloro(methyl)silane", "adsorbate_formula": "CH3Cl3Si", "surface": "α-cristobalite SiO₂(101) with 4.9 single silanols per nm²", "series": ["Adsorption of the methylchlorosilanes on α-cristobalite SiO₂(101) with 4.9 single silanols per nm², changing the number of Cl", "Adsorption of SiMeCl3 on hydroxylated crystalline oxides, changing the oxide", "Adsorption of SiMeCl3 on hydroxylated SiO₂, changing its form and face", "Adsorption of SiMeCl3 on the metals, nitrides and oxides that meet in selective deposition, changing the surface"], "definition": "The energy of the slab with one adsorbate, less those of the relaxed clean slab and the free adsorbate, so that a negative one means binding. It has no zero-point, thermal or spin–orbit term.", "method": "Plane-wave PAW DFT, with a dipole correction and Gaussian smearing of 0.01 eV, extrapolated to none. r²SCAN+rVV10 relaxed the slabs at a cutoff of 570 eV with the Γ point. rev-vdW-DF2, RPBE-D3, HSE06-D3 and ωB97M-V are self-consistent single points on those structures, at 510 eV (570 for ωB97M-V). D3 is the dftd3 library's, with zero damping for RPBE and Becke–Johnson damping for HSE06. The free adsorbate is in a box, at Γ. The DFT code's cutoffs are the middle of a smooth edge, and its single points have its search for lower electronic states. The slab's runs have no spin, and that with the adsorbate was tested for a magnetic state.", "slab": "The slab was cut from the bulk crystal, with two sheets of tetrahedra. Its lowest layers are held at the bulk's places, and their cut bonds are capped with H. Its top was annealed with the learned potential PET-MAD-S 1.6, and r²SCAN+rVV10 then chose among several forms. Its cell has 64 O, 32 Si and 16 H, and one adsorbate on one side, which is 0.61 per nm².", "search": "The learned potential PET-MAD with D3 and another learned potential proposed poses from 240 starts and 48 further moves. DFT took a few steps in 10 trials, and went on to relax 4. The search was for the whole molecule, and didn't look for its reactions, whose products may lie much lower. Starts were put in contact, so a barrier may lie between the gas and a structure here.", "known_errors": "Against 14 measured energies of small molecules on hydroxylated silica, r²SCAN+rVV10 failed our check. It missed them by 0.51 eV on average (95% of their mean), mostly binding too strongly, and changes between like cases by 0.30 eV (326%). The other methods' errors in the energies were 83% in rev-vdW-DF2, 78% in RPBE-D3, 101% in HSE06-D3 and 93% in ωB97M-V. All but one of those cases set a powder against the best site of a small patch of glass, which has deep hollows and strained Si. They leave out additions across a Si–O bond, by a rule made after the first results. On quartz, the one crystal, r²SCAN+rVV10's error was 5%. None of those adsorbates had Cl or Si. In 76 adsorptions of molecules on silicon and, less often, its oxide and nitride, mostly weak ones, the mean differences from our values corrected to CCSD(T) were 8% (0.05 eV) for r²SCAN+rVV10, 10% for rev-vdW-DF2, 12% for ωB97M-V, 15% for RPBE-D3 and 17% for HSE06-D3. In 70 random cases, two searches that were at least as thorough as this one differed by over 0.05 eV in five (by up to 1.2 eV, or about 50%), and in a sixth only one of them found a minimum with the molecule whole. So a lower structure is missed in a few per cent or more. In 25 cases, 1.3 to 2 times the area moved the energy by 0.02 eV on average (1%), and 0.19 at most. In 27 cases on nine crystalline faces, a slab half as thick again moved it by 0.01 eV on average (1%) and 0.08 at most, but on rutile TiO₂(110) the thickness moved it by up to 0.3 eV (12%).", "adsorption_energy_eV": {"r²SCAN+rVV10": -0.48, "rev-vdW-DF2": -0.42, "RPBE-D3": -0.44, "HSE06-D3": -0.57, "ωB97M-V": -0.51}, "agreement": "The 5 functionals agree on the sign. They span 0.15 eV, or 31% of r²SCAN+rVV10's value.", "in_r²SCAN+rVV10": {"geometry": {"about": "A bond here is a distance within 0.4 Å of the sum of two covalent radii, or 0.3 Å with H.", "binding": "No atom of it is within bonding distance of the surface. It accepts 1 hydrogen bond.", "hydrogen_bonds_ang": [{"surface O–H···Cl": 2.53}], "height_of_its_lowest_Cl_over_the_outermost_O_ang": 1.33, "its_most_changed_bonds_free_and_adsorbed_ang": {"Si–Cl": [[2.039, 2.056], [2.04, 2.053], [2.04, 2.034]], "Si–C": [[1.838, 1.831]], "C–H": [[1.091, 1.092], [1.091, 1.09], [1.091, 1.091]]}, "largest_move_in_the_slab_but_for_H_ang": {"O": 0.37}, "shortest_distance_to_its_periodic_images_ang": 9.49}, "parts_of_the_energy_eV": {"straining_the_slab": 0.07, "straining_the_adsorbate": 0.01, "joining_the_two_in_those_shapes": -0.56}, "rVV10's_term_within_the_whole_eV": -0.27, "bader_charges_e": {"net_on_the_adsorbate's_atoms": 0.03, "at_its_closest_bonds_before_and_after": {"surface H (which had bonds to 1 O)": [0.62, 0.61], "adsorbate Cl (which had bonds to 1 Si)": [-0.78, -0.77]}}, "dipole_of_the_free_adsorbate_debye": 1.95, "shift_of_the_vacuum_level_on_adsorption_eV": -0.05, "other_relaxed_structures": [{"binding": "No atom of it is within bonding distance of the surface, and it has no ordinary hydrogen bond.", "energy_from_the_same_zero_eV": -0.43}], "structure": {"about": "In Å, from the slab's nearest atom, with z along the outward normal.", "cell_ang": [[12.857, 0.0, 0.0], [-2.052, 12.692, 0.0], [0.0, 0.0, 29.0]], "adsorbate": ["Si -2.80 0.11 1.93", "C -4.43 0.49 1.17", "H -4.30 0.82 0.14", "H -4.92 1.28 1.73", "H -5.06 -0.41 1.18", "Cl -1.83 -1.44 0.99", "Cl -3.01 -0.40 3.89", "Cl -1.54 1.72 1.82"], "nearest_atoms_of_the_slab": ["H 0.00 0.00 0.00", "O -3.70 -0.93 -1.74", "O -5.28 -2.63 -0.37", "H -2.29 3.37 -0.29", "O -3.15 3.48 -0.71", "O -2.53 1.41 -2.25", "O -4.88 2.45 -2.46", "H 0.54 2.87 -0.20", "Si -3.33 2.81 -2.18", "Si -4.97 -1.93 -1.81", "O 0.44 0.40 -0.75", "Si -2.66 -0.14 -2.70", "O 0.14 3.74 -0.36", "H -4.99 -3.55 -0.26", "O -6.28 -1.05 -2.16", "O -1.20 -0.79 -2.55", "H -7.74 -2.75 -0.35"]}}, "orbital_levels_from_the_vacuum_eV": {"about": "A thin slab's edges differ from a thick crystal's, and may be those of either face. An empty level within 1.2 eV of the vacuum is left out.", "r²SCAN+rVV10": {"clean_slab_over_the_whole_zone": {"highest_filled": -8.31, "lowest_empty": -1.59}, "free_adsorbate": {"highest_filled": -8.11}, "with_the_adsorbate_on_the_mesh": {"highest_filled": -8.15, "lowest_empty": -1.56, "shares_of_those_on_the_adsorbate": [0.0, 0.12]}}, "HSE06": {"clean_slab_over_the_whole_zone": {"highest_filled": -9.17, "lowest_empty": -1.4}, "free_adsorbate": {"highest_filled": -8.78}, "with_the_adsorbate_on_the_mesh": {"highest_filled": -9.07, "lowest_empty": -1.4, "shares_of_those_on_the_adsorbate": [0.1, 0.18]}}}, "runs_below": "They are those on the slab with its adsorbate, and any that ran out of memory. The references' had like inputs, and are left out with their warnings. The first steps were stopped after six on purpose, which the DFT code can call a failure.", "run_times": ["relaxations with a learned potential, and not DFT (120 atoms): 34 s on one shared H100.", "search for poses with the learned potential PET-MAD-S 1.6.0 and D3 (120 atoms): 1,735 s on 16 vCPUs (AMD EPYC).", "r²SCAN+rVV10 first steps from several poses in the DFT code, 3 runs (120 atoms): 212 to 331 s each on 8 vCPUs (AMD EPYC).", "r²SCAN+rVV10 relaxation, 4 runs (120 atoms): 108 to 236 s each on 8 vCPUs (AMD EPYC).", "r²SCAN+rVV10 single point, 3 runs (120 atoms): 142 to 191 s each on 8 vCPUs (AMD EPYC, Intel Xeon).", "rev-vdW-DF2 and RPBE single points (120 atoms): 40 s on 8 vCPUs (AMD EPYC).", "HSE06 single point (120 atoms): 12 s on one H200.", "ωB97M-V single point (120 atoms): 29 s on one H200."]}